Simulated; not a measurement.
{"formula": "Cu2AuSiSe4", "space_group": "I-42m", "property": "orbital make-up of the electronic states", "method": {"name": "r²SCAN, with Löwdin's projections of the states", "program": "our DFT code", "known_error": "In our tests on 61 crystals, our DFT code and VASP agreed within 0.05 eV on a centre and 1 point on a share nine times in ten, but another choice of orbitals often changes a share by 10 to 60% of itself, and typically moves a centre by 0.1 eV, or by 0.3 for an early metal's d and 0.7 for a metal's p."}, "notes": ["Our DFT code projects the states on free atoms' orbitals, made orthogonal by Löwdin's method, and our own script averages over energy, so counts and shares are approximate.", "A shell's centre is the mean energy of the middle 80% of its filled states, over all its element's atoms, and its marks are the means around their 10% and 90% points. Its count includes its share of the bonds, so a formally empty shell has one too.", "Energies are from the Fermi level, and states are counted down to −12 eV, or −17 for Si 3p and Se 4p. A shell may have gaps between its marks, so its centre is a mean and needn't be a level. Weight in a distant band can pull a mark far out, and the centre too.", "Densities of states are of both spins, and are converged to about 5%, except beside narrow peaks and in dips. Those at the Fermi level are averaged over about 0.1 eV, so beside a steep edge they take in its tail.", "The rest of the states lies in shells that aren't named, such as most elements' outer s, or in no orbital, as between the atoms. Most metals' empty p shells aren't projected on, so their neighbours' counts and shares take in part of that weight.", "These states are calculated without spin–orbit coupling, which would split Au 5d and Se 4p."], "structure": {"cell": {"a": 5.702, "c": 10.682}, "sites": [["Cu", "4d", 0, 0.5, 0.25], ["Au", "2a", 0, 0, 0], ["Si", "2b", 0, 0, 0.5], ["Se", "8i", 0.2287, 0.2287, 0.3709]], "relaxed_in": "r²SCAN", "starting_structure": "a calculated one from the Alexandria database"}, "values": {"filled_shells": {"Cu 3d": {"electrons_per_atom": 9.7, "centre_eV": -2.07, "lower_mark_eV": -3.7, "upper_mark_eV": -0.9}, "Au 5d": {"electrons_per_atom": 9.7, "centre_eV": -3.53, "lower_mark_eV": -5.0, "upper_mark_eV": -1.5}, "Si 3p": {"electrons_per_atom": 2.3, "centre_eV": null, "lower_mark_eV": null, "upper_mark_eV": -1.8}, "Se 4p": {"electrons_per_atom": 4.6, "centre_eV": -3.68, "lower_mark_eV": -6.2, "upper_mark_eV": -0.7}}, "states_at_the_fermi_level_per_eV_per_atom": 0.77, "mean_states_per_eV_per_atom_in_ranges_from_the_fermi_level": {"−1.5 to 0 eV": 0.88, "−0.3 to 0 eV": 0.67, "0 to 0.3 eV": 0.41, "0 to 1.5 eV": 0.086}, "shares_at_the_fermi_level_percent": {"Se 4p": 57, "Cu 3d": 26, "Au 5d": 12, "Si 3p": 1, "the rest": 4}, "states_at_the_fermi_level_per_eV_per_atom_of_its_element": {"Cu 3d": 0.81, "Au 5d": 0.73, "Si 3p": 0.064, "Se 4p": 0.88}}, "ground_state": {"method": "r²SCAN", "program": "our DFT code", "energy_above_hull_meV_per_atom": 57, "magnetic_order": "none"}, "notes_on_the_results": {"notes": ["Part of Si 3p lies far down, among the s bands, which pull its lower mark down to −13.8 eV, and can pull its centre too, which comes out at −6.47 eV, so neither is given as a value.", "Within 1.5 eV of the Fermi level the density of states, per eV and atom and averaged over about 0.1 eV, is highest (1.58) at the lower end of that range. Unaveraged, it is under 0.002, as in a gap or a very light band, from about +0.43 to +1.38 eV."]}, "run_times": {"this_property": ["Our DFT code, r²SCAN single point with density of states (8 atoms, 7×7×7 k-mesh, 13×13×13 k-mesh for the density of states): 26 s on 16 vCPUs (AMD EPYC)."]}}